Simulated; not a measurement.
{"formula": "ScCuAg2", "space_group": "I-4m2", "property": "relaxed structure and formation energy", "method": {"name": "r²SCAN", "program": "dft", "known_error": "On alloys and other crystals with few anions or none in our tests, it missed measured formation enthalpies by 0.05 eV per atom and volumes by 1.5% on average. Its competing phases and elements may have used any of our builds. Put on one zero, their energies agreed within 0.13 meV per atom in nine of ten, but about one magnetic run in fifty ended in another state."}, "notes": ["A learned potential took the relaxation's first steps, and DFT finished it. No distortion of lower symmetry was looked for, except any that an order of spins or orbitals brings, so the crystal may be unstable against one.", "The hull is built from a list of measured and predicted phases of these elements, in the same method. Most of those were relaxed by a learned potential and then loosely by DFT, which in a few left the potential's cell as it was.", "In our tests the cohesive energies of 22 transition metals missed by 0.4 eV per atom on average, and a compound carries its elements' errors in proportion.", "The states at the Fermi level are averaged over about 0.1 eV.", "A label such as Ag1 counts that element's sites, in the structure's order.", "The formation energy is relative to hcp Sc (ferromagnetic in r²SCAN, unlike the real metal; the moments lower that metal by about 40 meV per Sc atom), fcc Cu and fcc Ag.", "Our list of phases has no other structure of this formula, so none was compared."], "structure": {"cell": {"a": 4.11, "c": 7.92}, "sites": [["Sc", "2a", 0, 0, 0], ["Cu", "2c", 0, 0.5, 0.25], ["Ag", "2b", 0, 0, 0.5], ["Ag", "2d", 0, 0.5, 0.75]], "relaxed_in": "r²SCAN", "before_relaxation": {"source": "a calculated one from the Alexandria database", "space_group": "I-4m2", "cell": {"a": 4.15, "c": 8.048}, "sites": [["Sc", "2a", 0, 0, 0], ["Cu", "2c", 0, 0.5, 0.25], ["Ag", "2b", 0, 0, 0.5], ["Ag", "2d", 0, 0.5, 0.75]]}}, "values": {"formation_energy_eV_per_atom": -0.135, "energy_above_hull_meV_per_atom": 109, "cohesive_energy_eV_per_atom": 3.55, "band_gap_eV": 0.0, "states_at_fermi_level_per_eV_per_atom": 0.4, "unenhanced_sommerfeld_coefficient_mJ_per_K2_per_mol_of_atoms": 0.93, "density_g_per_cm3": 8.05, "volume_Å3_per_atom": 16.73, "magnetic_order": "none", "dimensions_of_bonding": 3, "is_polar": false, "nearest_neighbours_Å": {"Cu–Ag": 2.85, "Sc–Ag": 2.85, "Sc–Cu": 2.85}, "neighbours": {"Sc": "4 Cu at 2.85 Å and 8 Ag (4 at 2.85 and 4 at 2.91 Å) [cuboctahedron]", "Cu": "4 Sc at 2.85 Å and 8 Ag (4 at 2.85 and 4 at 2.91 Å) [cuboctahedron]", "Ag1": "4 Cu at 2.85 Å, 4 Ag at 2.85 Å and 4 Sc at 2.91 Å [cuboctahedron]", "Ag2": "4 Sc at 2.85 Å, 4 Ag at 2.85 Å and 4 Cu at 2.91 Å [cuboctahedron]"}, "lowest_mixture_of_other_formulas": [{"formula": "ScAg2", "space_group": "I4/mmm", "share_of_atoms": 0.469, "formation_energy_eV_per_atom": -0.292, "structure_is_from": "the Materials Project"}, {"formula": "ScCu4Ag", "space_group": "F-43m", "share_of_atoms": 0.375, "formation_energy_eV_per_atom": -0.209, "structure_is_from": "Alexandria"}, {"formula": "ScAg4", "space_group": "I4/m", "share_of_atoms": 0.156, "formation_energy_eV_per_atom": -0.187, "structure_is_from": "the Materials Project"}], "energy_above_that_mixture_meV_per_atom": 109}, "notes_on_the_results": {"notes": ["No lower state came from starting with parallel or opposed spins."]}, "run_times": {"relaxation_and_ground_state": ["The learned potential PET-MAD, first guess at the structure, which DFT may not use (4 atoms): 9 s on 4 vCPUs (Intel Xeon).", "r²SCAN single point, 8 runs: from 5 s (4 atoms, 432 k-points, light settings) to 17 s (8 atoms, 216 k-points, spin-polarised, light settings) on 4 vCPUs (AMD EPYC), summing to 72 s.", "r²SCAN single point (8 atoms, 300 k-points, spin-polarised, light settings): 11 s on 16 vCPUs (AMD EPYC).", "r²SCAN relaxation (4 atoms, 600 k-points, 6 steps): 12 s on 4 vCPUs (AMD EPYC).", "r²SCAN relaxation (4 atoms, 3,456 k-points, 5 steps): 23 s on 16 vCPUs (AMD EPYC).", "r²SCAN single point with band energies (4 atoms, 800 k-points, bands at 301 k-points): 17 s on 4 vCPUs (AMD EPYC).", "Together these used 16 vCPU-minutes."]}}